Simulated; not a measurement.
{"formula": "Ag2Cr2O7", "space_group": "C2/m", "property": "band gap", "method": {"name": "HSE06, without phonons or spin–orbit coupling, but for the values that name the coupling", "program": "dft", "known_error": "In our tests on eight compounds of Cr, Fe, Co or Ni without moments, HSE06's gap was always wider than the measured one, by 0.5 to 2.3 eV, about as much as it lay above plain r²SCAN's."}, "notes": ["HSE06's band edges were sought on its k-mesh, at points where the ground state's bands lie at or near their edges, and where its own levels pointed to a narrower gap. So a place that symmetry doesn't fix is usually taken from those bands, and is only rough.", "Coordinates of k are in the reciprocal axes of the conventional cell."], "caution": "The crystal's structure or ground state is in some doubt; see the notes after the results.", "structure": {"cell": {"a": 7.337, "b": 9.063, "c": 4.885, "beta": 103.05}, "sites": [["Ag", "4g", 0, 0.3042, 0], ["Cr", "4i", 0.2157, 0, 0.4097], ["O", "2c", 0, 0, 0.5], ["O", "4i", 0.3775, 0, 0.6987], ["O", "8j", 0.23, 0.147, 0.2245]], "relaxed_in": "r²SCAN", "starting_structure": "a calculated one from the Alexandria database"}, "values": {"band_gap_eV": 1.99, "gap_type": "indirect", "valence_top_at": "zone-boundary point k = (0, 0, 0.5)", "conduction_bottom_at": "near k = (0.5, 0, −0.21)", "least_direct_gap_eV": 2.14, "least_direct_gap_at": "near k = (0.51, 0.36, −0.23)", "band_gap_with_spin_orbit_eV": 1.98}, "ground_state": {"method": "r²SCAN", "program": "dft", "energy_above_hull_meV_per_atom": 0, "band_gap_eV": 1.12, "magnetic_order": "none"}, "notes_on_the_results": {"notes": ["The gap with spin–orbit coupling is HSE06's, less the 0.01 eV that the coupling takes from the gap in r²SCAN on this structure.", "The remaining notes are on the crystal's structure and ground state.", "The crystal's relaxation moved far from the starting structure.", "The crystal's relaxation began in space group C2/c with 22 atoms in the primitive cell, and ended within 0.03 Å of the higher symmetry of space group C2/m."]}, "run_times": {"this_property": ["HSE06 single point with band energies (11 atoms, 96 k-points, bands at 4 k-points): 21 s on 16 vCPUs (AMD EPYC).", "r²SCAN+SOC single point with band energies (11 atoms, 60 k-points, with a search for the band edges over many further k-points): 14 s on 16 vCPUs (AMD EPYC).", "Together these used 9.3 vCPU-minutes.", "Of these, the runs added for a study of the band edges with spin–orbit coupling (methods run: r²SCAN+SOC) used 3.7 vCPU-minutes.", "A calculation may also rest on runs that weren't added for it."]}}